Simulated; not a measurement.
{"formula": "NbNi9As2", "space_group": "P4/mmm", "property": "relaxed structure and formation energy", "method": {"name": "r²SCAN", "program": "dft", "known_error": "On magnetic metals in our tests, it missed measured formation enthalpies by 0.08 eV per atom and volumes by 2% on average. Its competing phases and elements may have used any of our builds. Put on one zero, their energies agreed within 0.13 meV per atom in nine of ten, but about one magnetic run in fifty ended in another state."}, "notes": ["A learned potential took the relaxation's first steps, and DFT finished it. No distortion of lower symmetry was looked for, except any that an order of spins or orbitals brings, so the crystal may be unstable against one.", "The hull is built from a list of measured and predicted phases of these elements, in the same method. Most of those were relaxed by a learned potential and then loosely by DFT, which in a few left the potential's cell as it was.", "In our tests the cohesive energies of 22 transition metals missed by 0.4 eV per atom on average, and a compound carries its elements' errors in proportion.", "The states at the Fermi level are averaged over about 0.1 eV.", "A label such as Ni1 counts that element's sites, in the structure's order.", "The formation energy is relative to bcc Nb, ferromagnetic fcc Ni and black As (not its usual form).", "Our list of phases has no other structure of this formula, so none was compared."], "caution": "Some of these results are doubtful; see the notes after them.", "structure": {"cell": {"a": 3.578, "c": 10.825}, "sites": [["Nb", "1a", 0, 0, 0], ["Ni", "1c", 0.5, 0.5, 0], ["Ni", "2e", 0, 0.5, 0.5], ["Ni", "2h", 0.5, 0.5, 0.3347], ["Ni", "4i", 0, 0.5, 0.1681], ["As", "2g", 0, 0, 0.3377]], "relaxed_in": "r²SCAN", "before_relaxation": {"source": "a calculated one from the Alexandria database", "space_group": "P4/mmm", "cell": {"a": 3.629, "c": 10.877}, "sites": [["Nb", "1a", 0, 0, 0], ["Ni", "1c", 0.5, 0.5, 0], ["Ni", "2e", 0, 0.5, 0.5], ["Ni", "2h", 0.5, 0.5, 0.3352], ["Ni", "4i", 0, 0.5, 0.1688], ["As", "2g", 0, 0, 0.3396]]}}, "values": {"formation_energy_eV_per_atom": -0.156, "energy_above_hull_meV_per_atom": 65, "cohesive_energy_eV_per_atom": 4.66, "band_gap_eV": 0.0, "states_at_fermi_level_per_eV_per_atom": 0.47, "unenhanced_sommerfeld_coefficient_mJ_per_K2_per_mol_of_atoms": 1.11, "density_g_per_cm3": 9.24, "volume_Å3_per_atom": 11.55, "magnetic_order": "ferromagnetic", "kind_of_order_is_decided_in_this_method": false, "net_moment_μB_per_formula_unit": 1.94, "dimensions_of_bonding": 3, "is_polar": false, "nearest_neighbours_Å": {"Ni–As": 2.51, "Nb–Ni": 2.53, "Ni–Ni": 2.53}, "neighbours": {"Nb": "12 Ni (4 at 2.53 and 8 at 2.55 Å) [cuboctahedron]", "Ni1": "4 Nb at 2.53 Å and 8 Ni at 2.55 Å [cuboctahedron]", "Ni2": "4 As at 2.51 Å and 8 Ni at 2.53 Å", "Ni3": "8 Ni (4 at 2.53 and 4 at 2.54 Å) and 4 As at 2.53 Å", "Ni4": "8 Ni (4 at 2.53, 2 at 2.54 and 2 at 2.55 Å), 2 Nb at 2.55 Å and 2 As at 2.56 Å", "As": "12 Ni (4 at 2.51, 4 at 2.53 and 4 at 2.56 Å) [AsNi₁₂ cuboctahedron]"}, "shortest_distances_of_other_pairs_Å": {"Nb–Nb": 3.58}, "lowest_mixture_of_other_formulas": [{"formula": "Ni12As5", "space_group": "I4/m", "share_of_atoms": 0.567, "formation_energy_eV_per_atom": -0.224, "structure_is_by_analogy": true}, {"formula": "NbNi3", "space_group": "Pmmn", "share_of_atoms": 0.333, "formation_energy_eV_per_atom": -0.281, "structure_is_from": "the Materials Project"}, {"formula": "Ni", "share_of_atoms": 0.1}], "energy_above_that_mixture_meV_per_atom": 65}, "notes_on_the_results": {"notes": ["Through their 4 As, Ni2 and Ni3 each share edges with 12 Ni, and corners with 20 Ni (Ni–As–Ni 119 to 179°). Through its 2 As, Ni4 shares edges with 3 Ni, and corners with 16 Ni (Ni–As–Ni 59 to 179°). That count leaves out Nb.", "The magnetic order is undecided, since the lowest states are too close to rank with confidence. DFT often gives a metal weak moments that the real one lacks, so this one's may not be real."]}, "run_times": {"relaxation_and_ground_state": ["The learned potential PET-OMat, first guess at the structure, which DFT may not use (12 atoms): 10 s on 4 vCPUs (AMD EPYC).", "r²SCAN single point, 5 runs (12 atoms): from 10 s (256 k-points, light settings) to 40 s (256 k-points, spin-polarised, light settings) on 4 vCPUs (Intel Xeon), summing to 2.1 min.", "r²SCAN single point, 8 runs (spin-polarised): from 16 s (12 atoms, 588 k-points) to 83 s (24 atoms, 128 k-points, light settings) on 16 vCPUs, summing to 5.7 min.", "r²SCAN relaxation (12 atoms, 256 k-points, spin-polarised, 5 steps): 22 s on 16 vCPUs (Intel Xeon).", "r²SCAN single point, with its SCF unconverged (12 atoms, 256 k-points, spin-polarised, light settings): 4.6 min on 4 vCPUs (Intel Xeon).", "r²SCAN single point, 4 runs (spin-polarised, light settings): from 57 s (12 atoms, 256 k-points) to 4.5 min (24 atoms, 128 k-points) on 16 vCPUs (Intel Xeon), summing to 9.8 min.", "r²SCAN single point (12 atoms, 256 k-points, spin-polarised, light settings): 14 min on 4 vCPUs (Intel Xeon).", "r²SCAN single point with band energies (12 atoms, 784 k-points, bands at 170 k-points, spin-polarised): 39 s on 16 vCPUs (Intel Xeon).", "Together these used 5.8 vCPU-hours."]}}